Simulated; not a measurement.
{"formula": "CaHI", "space_group": "P4/nmm", "property": "phonon spectrum", "method": {"name": "harmonic phonons by finite displacements in r²SCAN+rVV10", "program": "The DFT code for the forces and phonopy 4.13 for the interpolation, with our own scripts for the force constants and sums", "known_error": "In our tests of r²SCAN on insulators without moments, the highest optical frequency at Γ, without any longitudinal shift, was typically 1.3% from the measured one (91 crystals) and the entropy at 298 K 1.2% (62), with nine in ten within about 6 and 4%, but one soft polar mode was 30% too low."}, "notes": ["The force constants are from frozen waves at 15 distinct wavevectors, on a superlattice that is at least 22 Å across.", "The LO–TO splitting is from Born charges and ε∞ found by perturbation theory with r²SCAN.", "The optical frequencies at Γ are without the shift of the longitudinal modes.", "The sums over the modes are given whether or not the crystal survives to each temperature, and leave out anharmonicity and thermal expansion.", "An instability between the calculated wavevectors could be missed, as could a weak one to a uniform strain.", "The Debye temperature is that of a Debye spectrum with the same mean frequency, and can lie far from the usual one, which rests on the sound waves.", "The dispersion's lines are in the reciprocal axes of the conventional cell, and run from Γ up to the wave that doubles the primitive cell. A point with * is interpolated, which is least sure for the lowest branches, and can make a real mode imaginary. At ζ = 0 the longitudinal modes have their shift for that direction.", "The values leave out spin–orbit coupling.", "The remaining notes are on the crystal's structure and ground state.", "The gap in r²SCAN+rVV10 is typically 20 to 30% too narrow, by our tests.", "With spin–orbit coupling a gap in r²SCAN+rVV10 is usually too narrow, so it needn't be nearer the real one than the gap without."], "structure": {"origin_choice": 2, "cell": {"a": 4.002, "c": 8.773}, "sites": [["Ca", "2c", 0.25, 0.25, 0.1382], ["H", "2a", 0.75, 0.25, 0], ["I", "2c", 0.25, 0.25, 0.6826]], "relaxed_in": "r²SCAN+rVV10", "starting_structure": "a measured one from the Crystallography Open Database"}, "values": {"has_imaginary_modes": false, "highest_frequency_cm-1": 1062, "optical_frequencies_at_gamma_cm-1": [60, 60, 74, 123, 123, 138, 178, 178, 208, 802, 802, 878, 942, 942, 981], "highest_longitudinal_frequency_at_gamma_cm-1": 1062, "frequencies_at_zone_boundary_cm-1": {"Z": [24, 24, 35, 53, 53, 63, 124, 124, 160, 178, 178, 209, 803, 803, 878, 942, 942, 1062], "X": [59, 59, 64, 64, 91, 91, 140, 140, 154, 154, 234, 234, 877, 877, 893, 893, 948, 948], "R": [59, 59, 68, 68, 86, 86, 140, 140, 154, 154, 236, 236, 877, 877, 890, 890, 950, 950], "M": [73, 73, 89, 89, 98, 98, 144, 144, 173, 173, 227, 227, 792, 792, 873, 873, 1018, 1018], "A": [73, 73, 94, 94, 94, 94, 146, 146, 174, 174, 227, 227, 792, 792, 874, 874, 1017, 1017]}, "dispersion_cm-1": {"(ζ, 0, 0)": {"ζ = 0": [0, 0, 0, 60, 60, 74, 123, 138, 154, 178, 178, 208, 802, 878, 910, 942, 942, 981], "ζ = 1/8*": [20, 23, 44, 60, 68, 71, 125, 129, 162, 177, 192, 204, 808, 878, 915, 937, 940, 972], "ζ = 1/4": [42, 46, 61, 64, 76, 78, 123, 133, 168, 172, 205, 214, 825, 878, 924, 927, 928, 960], "ζ = 3/8*": [54, 61, 62, 68, 75, 93, 129, 143, 155, 164, 222, 230, 850, 883, 903, 908, 940, 953], "ζ = 1/2": [59, 59, 64, 64, 91, 91, 140, 140, 154, 154, 234, 234, 877, 877, 893, 893, 948, 948]}, "(ζ, ζ, 0)": {"ζ = 0": [0, 0, 0, 60, 60, 74, 123, 138, 154, 178, 178, 208, 802, 878, 910, 942, 942, 981], "ζ = 1/8*": [29, 41, 55, 68, 69, 69, 124, 131, 164, 186, 192, 202, 801, 877, 925, 929, 940, 968], "ζ = 1/4": [62, 63, 70, 76, 84, 88, 121, 149, 157, 195, 203, 210, 797, 876, 879, 910, 972, 981], "ζ = 3/8*": [68, 71, 85, 87, 95, 96, 132, 147, 166, 184, 220, 223, 794, 821, 874, 883, 1006, 1006], "ζ = 1/2": [73, 73, 89, 89, 98, 98, 144, 144, 173, 173, 227, 227, 792, 792, 873, 873, 1018, 1018]}, "(0, 0, ζ)": {"ζ = 0": [0, 0, 0, 60, 60, 74, 123, 123, 161, 178, 178, 208, 802, 802, 878, 942, 942, 1062], "ζ = 1/8*": [9, 9, 12, 59, 59, 73, 123, 123, 160, 178, 178, 208, 802, 802, 878, 942, 942, 1062], "ζ = 1/4*": [17, 17, 22, 57, 57, 70, 124, 124, 160, 178, 178, 208, 802, 802, 878, 942, 942, 1062], "ζ = 3/8*": [22, 22, 31, 54, 54, 65, 124, 124, 160, 178, 178, 209, 803, 803, 878, 942, 942, 1062], "ζ = 1/2": [24, 24, 35, 53, 53, 63, 124, 124, 160, 178, 178, 209, 803, 803, 878, 942, 942, 1062]}}, "density_of_states": {"bin_width_cm-1": 100, "percent_of_modes": [33, 23, 11, 0, 0, 0, 0, 1, 17, 13, 2]}, "mean_frequency_cm-1": 382, "mean_frequency_by_element_cm-1": {"Ca": 171, "H": 899, "I": 78}, "debye_temperature_of_the_mean_frequency_K": 734, "widest_gap_cm-1": 553, "branch_groups": [{"branches": 6, "range_cm-1": [0, 98], "kinetic_energy_percent": {"I": 92}}, {"branches": 6, "range_cm-1": [120, 239], "kinetic_energy_percent": {"Ca": 91}}, {"branches": 6, "range_cm-1": [792, 1062], "kinetic_energy_percent": {"H": 99}}], "zero_point_energy_meV_per_atom": 71.1, "vibrational_free_energy_meV_per_atom": {"50 K": 70, "100 K": 66, "200 K": 49, "298 K": 23, "600 K": -90, "1000 K": -292}, "vibrational_entropy_J_per_K_mol_atoms": {"50 K": 4.5, "100 K": 11.6, "200 K": 21.6, "298 K": 28.4, "600 K": 42.5, "1000 K": 54.3}, "isochoric_heat_capacity_J_per_K_mol_atoms": {"50 K": 7.6, "100 K": 12.7, "200 K": 16.0, "298 K": 18.2, "600 K": 22.2, "1000 K": 23.8}, "isochoric_specific_heat_at_298_K_J_per_g_K": 0.324, "mean_on_site_force_constant_N_per_m": {"Ca": 80, "H": 48, "I": 52}, "rms_displacement_along_one_axis_at_298_K_Å": {"Ca": 0.112, "H": 0.159, "I": 0.118}, "rms_displacement_along_one_axis_at_0_K_Å": {"Ca": 0.054, "H": 0.139, "I": 0.044}, "rms_displacement_by_axis_at_298_K_Å": {"Ca": {"c": 0.133, "perpendicular to c": 0.099}, "H": {"c": 0.166, "perpendicular to c": 0.155}, "I": {"c": 0.13, "perpendicular to c": 0.112}}}, "ground_state": {"method": "r²SCAN+rVV10", "program": "dft", "energy_above_hull_meV_per_atom": 0, "magnetic_order": "none"}, "notes_on_the_results": {"notes": ["The zone's boundary is listed only where a wave doubles the cell. The softest mode there has 73% of its kinetic energy on I and 26% on Ca, and moves the atoms mostly perpendicular to c.", "The remaining notes are on the crystal's structure and ground state.", "Its volume ends 5% smaller than in the measured structure from which it began. The calculation leaves out thermal and zero-point expansion."]}, "run_times": {"this_property": ["r²SCAN+rVV10 single point, 20 runs: from 8 s (6 atoms, 64 k-points) to 16 s (12 atoms, 32 k-points) on 4 vCPUs (AMD EPYC), summing to 4.1 min.", "r²SCAN+rVV10 single point, 39 runs: from 8 s (24 atoms, 16 k-points) to 21 s (48 atoms, 8 k-points) on 16 vCPUs (AMD EPYC), summing to 9.1 min.", "r²SCAN DFPT permittivity and Born charges with their ground state (6 atoms, 64 k-points, further k-points of its own for the field's response): 19 s on 4 vCPUs (AMD EPYC).", "phonopy, phonon spectrum and thermal properties from given force constants (6 atoms): 2 s on 4 vCPUs (AMD EPYC).", "phonopy, phonon density of states from given force constants (6 atoms): 2 s on 4 vCPUs (AMD EPYC).", "phonopy, phonon dispersion from given force constants (6 atoms): 2 s on 4 vCPUs (AMD EPYC).", "Together these used 2.7 vCPU-hours."]}}